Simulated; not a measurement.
{"formula": "Fe3Ni4", "space_group": "Immm", "property": "electric field gradients and quadrupole couplings", "method": {"name": "r²SCAN", "program": "our DFT code", "known_error": "In our tests on 74 crystals, none a known magnet or with a U, 83 quadrupole couplings lay typically 10% from the measured ones, but small ones can be far off, and in four salts with nearly degenerate d orbitals Fe's Mössbauer splittings were mostly 1.6 to 3 times too large."}, "notes": ["The gradients are for atoms at rest. Vzz is the tensor's principal value of largest size. A coupling is the size of eQVzz/h, for the isotope's tabulated quadrupole moment Q (Stone, IAEA, INDC(NDS)-0833, 2021). A site's number counts its element's sites in the structure's order.", "The gradients are those of the magnetic state, whose order, uneven filling of the orbitals or slight distortion can give a site a gradient or an asymmetry that the structure's symmetry forbids. Where it makes a site's atoms differ, the largest is given. An NQR line leaves out the hyperfine field of that order, which would split it.", "The remaining notes are on the crystal's structure and ground state.", "r²SCAN puts the magnetic metals Cr, Fe and Co too low in energy beside many of their compounds, so one that has been made can seem unstable, most of all where that element is among its competing phases.", "r²SCAN can give a metal moments that are too large, or that the real one lacks, and can choose the wrong order."], "caution": "Some of these results are doubtful; see the notes after them.", "structure": {"cell": {"a": 2.509, "b": 3.49, "c": 17.741}, "sites": [["Fe", "2a", 0, 0, 0], ["Fe", "4i", 0, 0, 0.1452], ["Ni", "4i", 0, 0, 0.2857], ["Ni", "4i", 0, 0, 0.4286]], "relaxed_in": "r²SCAN", "starting_structure": "a calculated one from the Alexandria database"}, "values": {"sites": {"Fe1": {"Vzz_1e21_V_per_m2": -3.07, "asymmetry": 0.56}, "Fe2": {"Vzz_1e21_V_per_m2": 2.01, "asymmetry": 0.67}, "Ni1": {"Vzz_1e21_V_per_m2": -1.21, "asymmetry": 0.74, "Vzz_axis": "along c (along its bonds to Fe and Ni)", "isotope": "61Ni", "quadrupole_coupling_size_MHz": 4.73, "highest_NQR_line_MHz": 2.57}, "Ni2": {"Vzz_1e21_V_per_m2": -1.88, "asymmetry": 0.38, "Vzz_axis": "along b", "isotope": "61Ni", "quadrupole_coupling_size_MHz": 7.38, "highest_NQR_line_MHz": 3.78}}}, "ground_state": {"method": "r²SCAN", "program": "our DFT code", "energy_above_hull_meV_per_atom": 21, "magnetic_order": "ferromagnetic"}, "notes_on_the_results": {"notes": ["By Löwdin's projections, Ni1's d orbitals hold 8.83 electrons, and dxy + dx²−y² − (dxz + dyz)/2 − dz² is −0.03, with z along the axis of Vzz; Ni2's d orbitals hold 8.81 electrons, and dxy + dx²−y² − (dxz + dyz)/2 − dz² is −0.05, with z along the axis of Vzz. These counts move charge from anions to cations, so they compare only between sites with like neighbours, and to about 0.03 electron. A positive imbalance makes Vzz more positive, but uneven p orbitals, which aren't counted, often outweigh it.", "The gradient at Ni1 and Ni2 is less sure than the known error says. In our repeats of gradients over 0.3 × 10²¹ V/m² that passed our other checks, our DFT code's and VASP's sizes differed by over a quarter at 17 of 48 sites of Ni and 12 of 44 of Ir, against 4% of all others.", "At Fe1 and Fe2, a coarser mesh of k-points may change the gradient by up to a quarter, or by 0.04 × 10²¹ V/m² where it is small."]}, "run_times": {"this_property": ["Our DFT code, r²SCAN single point with electric field gradients, 2 runs (7 atoms, spin-polarised): 61 s (2,700 k-points) and 2.3 min (5,184 k-points) on 16 vCPUs (AMD EPYC).", "Our DFT code, r²SCAN single point (7 atoms, 1,280 k-points, spin-polarised): 42 s on 16 vCPUs (AMD EPYC).", "Together these used 64 vCPU-minutes."]}}